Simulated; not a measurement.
{"formula": "La6AuIn2", "space_group": "P-62m", "property": "magnetic moments under pressure", "method": {"name": "r²SCAN, from cells of slightly less and more volume with the shape and atoms relaxed, at 0 K", "program": "dft", "known_error": "In our tests of r²SCAN on three strongly magnetic metals, the net moment's fall with pressure was within 12% of the measured one in two of them, but three times too small in YFe₂, and in 29 crystals whose d ln m/d ln V was 1 or more, another meta-GGA found no magnetic order in half, and typically differed by a factor of two in the rest."}, "notes": ["The values leave out spin–orbit coupling.", "The remaining notes are on the crystal's structure and ground state.", "r²SCAN can give a metal moments that are too large, or that the real one lacks, and can choose the wrong order."], "caution": "The crystal's structure or ground state is in some doubt; see the notes after the results.", "structure": {"cell": {"a": 9.252, "c": 3.976}, "sites": [["La", "3f", 0.4016, 0, 0], ["La", "3g", 0.7453, 0, 0.5], ["Au", "1a", 0, 0, 0], ["In", "2d", "1/3", "2/3", 0.5]], "relaxed_in": "r²SCAN", "starting_structure": "a calculated one from the Alexandria database"}, "values": {"log_moment_slope_with_log_volume": 3.77, "hydrostatic_bulk_modulus_GPa": 36.1}, "ground_state": {"method": "r²SCAN", "program": "dft", "energy_above_hull_meV_per_atom": 31, "magnetic_order": "ferrimagnetic", "kind_of_order_is_decided_in_this_method": false}, "notes_on_the_results": {"notes": ["With 2% less and more volume (steps of 0.02 in ln V), and the shape and atoms relaxed, in the same magnetic order, the pressure changes by +0.75 and −0.69 GPa, which is a bulk modulus of 36.1 GPa. Each 1% of volume changes a by 0.24% and c by 0.52%.", "The integral of the spin density's size, which is 0.26 μB per atom, changes by −5.87% when squeezed and by +9.22% when stretched, so d ln m/d ln V is 3.77. The net moment changes by −0.104 and +0.133 μB per formula unit.", "The remaining notes are on the crystal's structure and ground state.", "The magnetic order is undecided, since the lowest states are too close to rank with confidence.", "In its magnetic order, a distortion shifts atoms by up to 0.04 Å, which is averaged out in the structure that is given."]}, "run_times": {"this_property": ["r²SCAN relaxation in a fixed cell, 8 runs (9 atoms, 288 k-points, spin-polarised): from 2.6 min (2 steps) to 6.8 min (4 steps) on 16 vCPUs (Intel Xeon), summing to 34 min."]}}